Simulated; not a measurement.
{"formula": "Fe3Ni", "space_group": "Pm-3n", "property": "magnetic ground state among collinear orders", "method": {"name": "r²SCAN", "program": "dft", "known_error": "On metals of V to Ni other than oxides and halides in our tests, it told rightly whether a magnet has a net moment or is an antiferromagnet in 82 of 96, made strong magnets' net moments 14% too large on average, and gave moments to 13 of 22 that have no magnetic order. Its competing phases and elements may have used any of our builds. Put on one zero, their energies agreed within 0.13 meV per atom in nine of ten, but about one magnetic run in fifty ended in another state."}, "notes": ["The moments are spins alone, and a site's is that within a sphere whose radius is about 0.4 of its atom's shortest bond.", "Moments that are too large can reverse the polarisation's sign, as they do in iron.", "r²SCAN puts the magnetic metals Cr, Fe and Co too low in energy beside many of their compounds, so one that has been made can seem unstable, most of all where that element is among its competing phases.", "In our tests r²SCAN made most magnetic metals' net moments too large, a few by over half. A weak moment can be several times too large, and even a large one may not be real."], "caution": "Some of these results are doubtful; see the notes after them.", "structure": {"cell": {"a": 4.538}, "sites": [["Fe", "6c", 0.25, 0, 0.5], ["Ni", "2a", 0, 0, 0]], "relaxed_in": "r²SCAN", "starting_structure": "a calculated one from the Alexandria database"}, "values": {"magnetic_order": "ferromagnetic", "kind_of_order_is_decided_in_this_method": true, "net_moment_μB_per_formula_unit": 9.15, "magnetisation_T": 2.28, "site_moments_μB": {"Fe": 2.88, "Ni": 0.87}, "spin_polarisation_at_fermi_level_percent": -66, "list_of_orders": [{"order": "parallel spins", "energy_meV_per_magnetic_atom": 0}, {"order": "spins opposed in none of the Fe–Fe pairs at 2.27 Å and 2/3 at 2.78 Å", "energy_meV_per_magnetic_atom": 216}, {"order": "spins opposed in 1/3 of the Fe–Fe pairs at 2.27 Å and 1/3 at 2.78 Å", "energy_meV_per_magnetic_atom": 240}, {"order": "spins opposed in 1/3 of the Fe–Fe pairs at 2.27 Å and 2/3 at 2.78 Å", "energy_meV_per_magnetic_atom": 255}, {"order": "spins opposed in all of the Fe–Fe pairs at 2.27 Å and half at 2.78 Å", "energy_meV_per_magnetic_atom": 390}]}, "ground_state": {"method": "r²SCAN", "program": "dft", "energy_above_hull_meV_per_atom": 40}, "notes_on_the_results": {"notes": ["By their coarse meshes of k-points, the list's energies can be several meV off.", "The polarisation is averaged over about 0.1 eV, and is negative since it favours the minority spin.", "Another structure of this formula, one built by analogy with a form of Fe₃Co, in space group P4/mmm, lies 15 meV per atom below the crystal.", "This is the lowest state found from ten collinear starts. The list's distances and energies, per Fe or Ni atom, are from rougher runs with fewer k-points, on the structure relaxed from parallel spins. With the two compared states relaxed and with the full k-points, the best other state lies 215 meV per Fe or Ni atom higher. The list leaves out further states, from +278 up."]}}